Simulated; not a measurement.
{"formula": "Sr2CoSnO6", "space_group": "P4/mmm", "property": "orbital make-up of the electronic states", "method": {"name": "r²SCAN+U (U = 2.3 eV on Co), with Löwdin's projections of the states", "program": "our DFT code", "known_error": "In our tests on eleven compounds of Cr to Ni, VASP's U, which acts on other orbitals than our DFT code's, gave the d states 1 to 9 points more of the valence edge, in one made the lowest empty state another band's, and moved the d states' centre up by up to 0.4 eV and the anion's p down by up to 0.6 in the five where those were compared, while another choice of orbitals often changes a share by 10 to 60% of itself."}, "notes": ["Our DFT code projects the states on free atoms' orbitals, made orthogonal by Löwdin's method, and our own script averages over energy, so counts and shares are approximate.", "A shell's centre is the mean energy of the middle 80% of its filled states, over all its element's atoms, and its marks are the means around their 10% and 90% points. Its count includes its share of the bonds, so a formally empty shell has one too.", "What a shell has below the lowest energy that is counted, as in the 2s bands of N, O and F, is left out, so its count can be short.", "Energies are from the Fermi level, and states are counted down to −12 eV, or −17 for Sn 5s. A shell may have gaps between its marks, so its centre is a mean and needn't be a level. Weight in a distant band can pull a mark far out, and the centre too.", "The U lowers the filled states of the shell that it acts on and raises the empty ones, so these figures depend on its size.", "Densities of states are of both spins, and are converged to about 5%, except beside narrow peaks and in dips. Those at the Fermi level are averaged over about 0.1 eV, so beside a steep edge they take in its tail.", "The rest of the states lies in shells that aren't named, such as most elements' outer s, or in no orbital, as between the atoms. Most metals' empty p shells aren't projected on, so their neighbours' counts and shares take in part of that weight.", "The empty d shell of Sr is projected on for the shares, and not for the counts.", "The d shell of Sr is wide enough to take in part of the neighbours' states, so its weight at the Fermi level can be too high.", "These states are calculated without spin–orbit coupling, which would split Sn 5p.", "The remaining notes are on the crystal's structure and ground state.", "r²SCAN+U can choose the wrong magnetic order, or give one to a crystal that really has none."], "caution": "The crystal's structure or ground state is in some doubt; see the notes after the results.", "structure": {"cell": {"a": 3.998, "c": 7.757}, "sites": [["Sr", "2g", 0, 0, 0.2279], ["Co", "1c", 0.5, 0.5, 0], ["Sn", "1d", 0.5, 0.5, 0.5], ["O", "2e", 0, 0.5, 0.5], ["O", "2f", 0, 0.5, 0], ["O", "2h", 0.5, 0.5, 0.2344]], "relaxed_in": "r²SCAN+U (U = 2.3 eV on Co)", "starting_structure": "a calculated one from the Alexandria database"}, "values": {"filled_shells": {"Co 3d": {"electrons_per_atom": 6.7, "centre_eV": -5.31, "lower_mark_eV": -7.2, "upper_mark_eV": -1.8}, "Sn 5s": {"electrons_per_atom": 0.5, "centre_eV": -7.76, "lower_mark_eV": -9.1, "upper_mark_eV": -4.9}, "Sn 5p": {"electrons_per_atom": 0.9, "centre_eV": -4.95, "lower_mark_eV": -7.0, "upper_mark_eV": -2.6}, "O 2p": {"electrons_per_atom": 5.1, "centre_eV": -2.67, "lower_mark_eV": -5.7, "upper_mark_eV": -1.0}}, "states_at_the_fermi_level_per_eV_per_atom": 0.05, "mean_states_per_eV_per_atom_in_ranges_from_the_fermi_level": {"−1.5 to 0 eV": 0.53, "−0.3 to 0 eV": 0.037, "0 to 0.3 eV": 0.11, "0 to 1.5 eV": 0.22}, "shares_at_the_fermi_level_percent": {"O 2p": 71, "Co 3d": 21, "Sn 5p": 2, "Sn 5s": 1, "the rest": 5}, "states_at_the_fermi_level_per_eV_per_atom_of_its_element": {"Sr 4d": 0.001, "Co 3d": 0.11, "Sn 5s": 0.003, "Sn 5p": 0.008, "O 2p": 0.06}}, "ground_state": {"method": "r²SCAN+U", "program": "our DFT code", "energy_above_hull_meV_per_atom": 74, "magnetic_order": "antiferromagnetic"}, "notes_on_the_results": {"notes": ["Within 1.5 eV of the Fermi level the density of states, per eV and atom and averaged over about 0.1 eV, is highest (1.07) at the lower end of that range. Within 1.5 eV of the Fermi level it is lowest (0.036) at −0.20 eV.", "The remaining notes are on the crystal's structure and ground state.", "In its magnetic order, a distortion shifts atoms by up to 0.01 Å, which is averaged out in the structure that is given.", "The electrons with a U may settle in several states, and this is the lowest that a search found in this cell.", "The crystal comes out as a metal with its U, which suits insulators: a U favours moments, and an order of charges or orbitals that would open a gap can be missed."]}, "run_times": {"this_property": ["Our DFT code, r²SCAN+U single point with density of states, 2 runs (40 atoms, 135 k-points, 612-point k-mesh for the density of states, spin-polarised): 3.1 to 3.5 min each on 16 vCPUs (AMD EPYC).", "Of these, the runs added for the analysis of the shells (methods run: r²SCAN+U) used 50 vCPU-minutes.", "Of these, the runs added for the analysis of the Fermi level (methods run: r²SCAN+U) used 57 vCPU-minutes.", "A calculation may also rest on runs that weren't added for it."]}}